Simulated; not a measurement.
{"property": "binding energies and charge levels of a defect pair", "host": "zinc-blende GaAs", "formula": "GaAs", "space_group": "F-43m", "defect": "S on a site of As next to Si on a site of Ga", "symbol": "S_As–Si_Ga", "method": "The defects' values and the gaps are calculated by DFT, and not measured. The main ones are the hybrid HSE06's, with r²SCAN's beside them where those were obtained. The program is the DFT code, a plane-wave PAW code, at 420 eV, with one mean-value k-point in each supercell. In every functional the cell is held at r²SCAN's lattice, and the host's sites and the distances between them are r²SCAN's. At each charge r²SCAN relaxed many starts in the small cell (sites, bonds made or broken, spins and random moves), and the best of those in the main cell. HSE06 then relaxed the best few at the charges that might be stable, with further starts where a carrier might settle on one atom. In the main cell the lowest states' energies add r²SCAN's change from that k-point to a 2×2×2 mesh. Charged cells have Kumagai and Oba's correction (Phys. Rev. B 89, 195205), by our own code, with the static permittivity. Band edges are the perfect crystal's in the same functional, a hybrid's from a coarse mesh plus r²SCAN's change to a fine one, and they aren't shifted to the measured gap. As a check of the size, r²SCAN's lowest structures were relaxed again in the large cell. There is no spin–orbit coupling, dispersion term or vibrational energy. Each run's spin is collinear and fixed. Open shells with no net spin were tried only on dangling bonds in a covalent crystal, or where some moments had turned over by themselves. Holes on separate anions were mostly tried only with parallel spins, so their net spin is undecided.", "known_error": "Against 60 measured levels of pairs, most of them in Si and none a deep one in an oxide, this method's HSE06 missed by 0.09 eV on average and by at most 0.42, so close levels or spins may be in the wrong order, and 14 of the 60 came out metastable or at or beyond a band's edge. Against 18 measured binding energies HSE06 missed by 0.21 eV on average and by at most 0.74, nearly always binding too strongly. Other functionals' values weren't checked against measurements. Levels in wide-gap oxides and nitrides are probably less sure, since they move with the share of exact exchange. The large cell moved about 95% of r²SCAN's levels and bindings by 0.09 eV or less, though it tends to move a layered host's further. Searching 61 defects again, with three times the random moves, found a lower state in HSE06 for 5 of them, by 0.2 to 0.5 eV, and at 7 of 183 stable charges.", "definitions": "The two parts are nearest neighbours of their kinds of site, and an interstitial lies beside its partner or on an atom beside it. A binding energy is the separate parts' energy less the pair's, so it's positive where they attract. At a fixed charge the parts share it in the cheapest way that their counted states allow, which may leave a hole (h⁺) or an electron (e⁻) to the crystal. At a given Fermi level each has its own stable charge, and electrons come and go at that level. A neutral defect is the lowest of its neutral state and its charged ones with their carriers given to the crystal, at the band's edge or self-trapped. Each charge has the lowest sites, shape and spin that were found for it, so a level may join states on unlike sites. Levels are thermodynamic. Stable charges, structures and unlabelled values are HSE06's. A level at or just beyond an edge is of a localised state, and may lie inside the real gap, above all where HSE06's is too narrow. Another functional's values are for the same charges, from its own valence band, and may lie outside its own gap. They're left out where no such state was obtained in it, or its lowest isn't counted. A state isn't counted if a carrier has over 30% of its weight spread on the far half of the atoms, so shallow, hydrogen-like levels are missing, and such a donor or acceptor shows as charged across the gap. Nor is one in which the host breaks down at an extreme charge, by joining its anions with more holes than the parts bring or by further atoms leaving their sites, though most that have a milder charge's shape do count, as do most pairs with v_O at +2. Such states weren't searched in full. A state's energy is its cell's less the perfect cell's, with its electrons exchanged at the valence band's top and no reservoir for its atoms. Its nearest atoms are in Å from its middle. An atom's moment is the spin in its share of the cell, which can be a neighbour's dangling bond's. A small v is a vacancy.", "notes_with_values_in_HSE06_unless_they_name_another_method": [], "band_gap_eV": {"HSE06": 1.35, "r2SCAN": 0.96}, "binding_energies": {"at_fixed_charge": [{"reaction": "S_As(+1) + Si_Ga(+1) → S_As–Si_Ga(+2)", "binding_eV": {"HSE06": -0.62, "r2SCAN": -0.59, "r2SCAN_in_the_large_cell": -0.59}}, {"reaction": "S_As(+1) + Si_Ga(+1) + e⁻ → S_As–Si_Ga(+1)", "binding_eV": {"HSE06": -0.27}}, {"reaction": "S_As(+1) + Si_Ga(+1) + 2 e⁻ → S_As–Si_Ga(0)", "binding_eV": {"HSE06": 0.05}}], "by_fermi_level_in_HSE06": [{"fermi_level": "the valence band's top", "reaction": "S_As(+1) + Si_Ga(+1) → S_As–Si_Ga(+2)", "binding_eV": {"HSE06": -0.62}}, {"fermi_level": "mid-gap", "reaction": "S_As(+1) + Si_Ga(+1) → S_As–Si_Ga(+2)", "binding_eV": {"HSE06": -0.62}}, {"fermi_level": "the conduction band's bottom", "reaction": "S_As(+1) + Si_Ga(+1) + 2 e⁻ → S_As–Si_Ga(0)", "binding_eV": {"HSE06": 0.05}}], "between_neutral_defects_in_HSE06": {"binding_eV": {"HSE06": 0.05}, "with_their_carriers_in_the_crystal": ["S_As(+1)", "Si_Ga(+1)"]}, "further_apart_in_r2SCAN": {"charge": 2, "about": "Some pairings beyond nearest neighbours, on the nearest pair's kinds of site, each relaxed once at its spin, with no search. A negative energy means that it's bound more strongly.", "pairings": [{"sites_apart_Å": 4.7, "energy_above_the_nearest_pair_eV": {"r2SCAN": -0.39}}]}}, "stable_charges_in_HSE06": [2, 1, 0], "charge_transition_levels": [{"transition": "(+2/+1)", "above_valence_band_eV": {"HSE06": 1.01, "r2SCAN": 0.74, "r2SCAN_in_the_large_cell": 0.74}, "below_conduction_band_in_HSE06_eV": 0.34}, {"transition": "(+1/0)", "above_valence_band_eV": {"HSE06": 1.03, "r2SCAN": 0.87, "r2SCAN_in_the_large_cell": 0.87}, "below_conduction_band_in_HSE06_eV": 0.32}], "parts_alone": {"S_As": {"stable_charges_in_HSE06": [1], "charge_transition_levels": []}, "Si_Ga": {"stable_charges_in_HSE06": [1], "charge_transition_levels": []}}, "states": [{"method": "HSE06, with r²SCAN's change to the finer mesh in its energy", "charge": 2, "stable_for_fermi_levels_eV": [0.0, 1.01], "net_spin_μB": 0, "structure": "One Si lies on a 4-fold site of Ga, with 1 S at 2.28 Å and 3 As at 2.38 Å. One S lies on a 4-fold site of As, with 1 Si at 2.28 Å and 3 Ga at 2.59 to 2.60 Å. Those two atoms are 2.28 Å apart.", "energy_eV": {"HSE06": 7101.895}, "of_which_Kumagai_Oba_correction_eV": 0.294, "nearest_atoms": ["Si 0.66 -0.66 0.66", "S -0.66 0.66 -0.66", "As 2.03 0.72 2.03", "As 2.03 -2.03 -0.72", "As -0.72 -2.03 2.03", "Ga -2.20 2.20 0.74", "Ga 0.74 2.21 -2.21", "Ga -2.21 -0.74 -2.21"]}, {"method": "HSE06, with r²SCAN's change to the finer mesh in its energy", "charge": 1, "stable_for_fermi_levels_eV": [1.01, 1.03], "net_spin_μB": 1, "structure": "One S lies on a 4-fold site of As, with 3 Ga at 2.39 to 2.40 Å and 1 Si at 2.84 Å. One Si lies on a 4-fold site of Ga, with 3 As at 2.38 Å and 1 S at 2.84 Å. Those two atoms are 2.84 Å apart. Its largest moments, in μB, are 0.45 on Si and 0.15 on S.", "energy_eV": {"HSE06": 7102.901}, "of_which_Kumagai_Oba_correction_eV": 0.06, "nearest_atoms": ["S 0.82 -0.82 -0.83", "Si -0.82 0.82 0.83", "As 0.59 2.18 2.18", "As -2.18 -0.59 2.18", "As -2.17 2.17 -0.59", "Ga 2.13 0.69 -2.14", "Ga -0.69 -2.13 -2.14", "Ga 2.13 -2.13 0.69"]}, {"method": "HSE06, with r²SCAN's change to the finer mesh in its energy", "charge": 0, "stable_for_fermi_levels_eV": [1.03, 1.35], "net_spin_μB": 0, "structure": "One S lies 0.78 Å from a 4-fold site of As, with 3 Ga at 2.33 to 2.34 Å. One Si lies on a 4-fold site of Ga, with 3 As at 2.43 to 2.44 Å and 1 S at 3.10 Å. Those two atoms are 3.10 Å apart.", "energy_eV": {"HSE06": 7103.93}, "of_which_Kumagai_Oba_correction_eV": 0, "nearest_atoms": ["S 0.89 -0.89 -0.91", "Si -0.89 0.89 0.91", "Ga 1.94 0.92 -1.95", "Ga -0.92 -1.94 -1.95", "Ga 1.94 -1.93 0.91", "As 0.30 2.40 2.39", "As -2.40 -0.30 2.39", "As -2.39 2.39 -0.31"], "next_state_found": {"method": "HSE06, with r²SCAN's change to the finer mesh in its energy", "higher_by_eV": {"HSE06": 0.06}, "net_spin_μB": 0, "structure": "One Si lies between the sites, with 3 As at 2.40 Å and 3 Ga at 2.99 to 3.00 Å. One S lies on a 4-fold site of As, with 3 Ga at 2.37 Å. A 4-fold site of Ga is empty, 1.40 Å from the Si and 2.54 Å from the S. Those two atoms are 3.94 Å apart."}}, {"method": "HSE06, with r²SCAN's change to the finer mesh in its energy", "charge": -1, "stable_for_fermi_levels_eV": null, "net_spin_μB": 1, "structure": "One Ga lies between the sites, with 1 S at 2.35 Å, 1 Si at 2.50 Å and 2 As at 2.50 Å. One S lies 0.98 Å from a 4-fold site of As, with 3 Ga at 2.32 to 2.35 Å. One Si lies 0.41 Å from a 4-fold site of Ga, with 3 As at 2.39 to 2.62 Å and 1 Ga at 2.50 Å. A 4-fold site of Ga is empty, 1.21 Å from the Ga, 2.41 Å from the S and 3.68 Å from the Si. Its largest moments, in μB, are 0.28 on Si, 0.12 on As and 0.11 on Ga.", "energy_eV": {"HSE06": 7105.882}, "of_which_Kumagai_Oba_correction_eV": 0.112}], "search": {"charges_tried": [-2, -1, 0, 1, 2, 3, 4], "r2SCAN_relaxations_in_the_small_cell": 340, "r2SCAN_relaxations_in_the_main_cell": 31, "HSE06_relaxations": 11}, "host_crystal": {"lattice": "relaxed in r²SCAN", "primitive_cell_Å": ["2.8335 -2.8335 0.0000", "-2.8335 0.0000 -2.8333", "2.8335 2.8335 0.0000"], "atoms_Å": ["Ga 0.0000 0.0000 0.0000", "As 1.4167 -1.4167 -1.4167"], "static_permittivity_in_r2SCAN_xx_yy_zz": [13.6, 13.6, 13.6], "supercells": {"small": {"atoms": 64, "nearest_image_Å": 11.3}, "main": {"atoms": 216, "nearest_image_Å": 17.0, "matrix": [[3, 6, 3], [3, 0, 3], [3, 0, -3]], "k_point": [0.23, -0.23, -0.25]}, "large": {"atoms": 440, "nearest_image_Å": 23.7}}}, "run_times": ["search of many r²SCAN relaxations, four at a time, in the small cell, 11 runs (64 atoms): 1,103 to 2,656 s each on 16 vCPUs (AMD EPYC).", "r²SCAN relaxation, in the main cell: 72 s on 32 vCPUs (AMD EPYC).", "r²SCAN relaxation, in the main cell, 32 runs: 7 to 22 s each on one H100.", "HSE06 band edges, in the primitive cell (2 atoms): 15 s on 32 vCPUs (AMD EPYC).", "r²SCAN band edges, in the primitive cell, 2 runs (2 atoms): 6 to 25 s each on 32 vCPUs (AMD EPYC).", "HSE06 relaxation, in the main cell, 12 runs: 16 to 51 s each on one H100.", "r²SCAN single point, in the main cell on 2×2×2 k-points: 273 s on 32 vCPUs (AMD EPYC).", "r²SCAN single point, in the main cell on 2×2×2 k-points, 16 runs: 11 to 21 s each on one H100.", "r²SCAN single point, in the main cell, 6 runs: 5 to 9 s each on one H100.", "r²SCAN relaxation, in the large cell, 4 runs: 14 to 34 s each on one H100."]}